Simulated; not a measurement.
{"formula": "MgMn2S4", "space_group": "Imma", "property": "altermagnetism and spin splitting", "method": {"name": "r²SCAN", "program": "dft", "known_error": "Its classing of a given order agreed with a second analysis for all 137 antiferromagnets in our tests, so it is as sure as the calculated order and structure."}, "notes": ["These values belong to the calculated collinear order, which may well not be the real one, and another order would have others.", "The remaining notes are on the crystal's structure and ground state.", "r²SCAN can choose the wrong magnetic order, or give one to a crystal that really has none."], "caution": "The crystal's structure or ground state is in some doubt; see the notes after the results.", "structure": {"cell": {"a": 7.069, "b": 7.352, "c": 10.174}, "sites": [["Mg", "4a", 0, 0, 0], ["Mn", "4b", 0, 0, 0.5], ["Mn", "4c", 0.25, 0.25, 0.25], ["S", "8h", 0, 0.0316, 0.2507], ["S", "8i", 0.2489, 0.25, 0.4839]], "relaxed_in": "r²SCAN", "starting_structure": "a calculated one from the Materials Project"}, "values": {"is_altermagnet": false, "largest_spin_moment_within_a_sphere_μB": 4.28, "best_other_order_less_best_altermagnet_meV_per_magnetic_atom": -25}, "ground_state": {"method": "r²SCAN", "program": "dft", "energy_above_hull_meV_per_atom": 42, "magnetic_order": "antiferromagnetic"}, "notes_on_the_results": {"notes": ["In the calculated order, spins are parallel out to 3.53 Å, and opposed in half of the Mn1–Mn2 pairs at 3.60 Å and in all of the Mn1–Mn1 pairs at 3.68 Å. An element's sites are numbered as they come in the structure. The real crystal's pattern can be another.", "It isn't an altermagnet, since a translation takes one spin's atoms to the other's, which makes the two spins' bands the same at every k-point. Of the orders that were searched, the best altermagnet lies 25 meV per Mn higher. That compares the best order of each sort on the structure and k-points of the search's rougher runs, and so leaves out what each gains by relaxing.", "The remaining notes are on the crystal's structure and ground state.", "The crystal's relaxation began in space group C2/m with 14 atoms in the primitive cell, and ended within 0.03 Å of the higher symmetry of space group Imma.", "Learned potentials relaxed some other structures of this formula and put them higher, and DFT didn't calculate them, so one may still be lower.", "In its magnetic order, a distortion shifts atoms by up to 0.05 Å, which is averaged out in the structure that is given.", "Calculated moments can open a gap as narrow as this crystal's in one that is really a metal, as r²SCAN's do in TaSe₂, though a real gap may also be wider."]}}